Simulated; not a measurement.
{"formula": "Cs2Rb2OI2", "space_group": "I4/mmm", "property": "effective masses", "method": {"name": "r²SCAN+rVV10 without spin–orbit coupling or phonons, as the bare bands' conductivity masses, averaged over each edge's carriers at 300 K", "program": "The DFT code and BoltzTraP2 26.3.1", "known_error": "In our tests against HSE06 with spin–orbit coupling, r²SCAN's mean masses were 8% off for the electrons of 12 semiconductors and 13% off for the holes of nine, which were mostly too light."}, "notes": ["A carrier's mass is the harmonic mean over directions.", "The distance to the next band is the least at one k-point, among the states within 0.1 eV of the edge.", "Values are capped at 50 mₑ. A heavier mass is only rough, and the interpolation's noise can make it far too light.", "The remaining notes are on the crystal's structure and ground state.", "The gap in r²SCAN+rVV10 is typically 20 to 30% too narrow, by our tests."], "structure": {"cell": {"a": 5.605, "c": 18.607}, "sites": [["Cs", "4e", 0, 0, 0.1482], ["Rb", "4c", 0, 0.5, 0], ["O", "2a", 0, 0, 0], ["I", "4e", 0, 0, 0.3633]], "relaxed_in": "r²SCAN+rVV10", "starting_structure": "a calculated one from the Open Quantum Materials Database"}, "values": {"electron_mass_mₑ": 0.37, "electron_masses_by_direction_mₑ": {"in the ab plane": 0.35, "along c": 0.41}, "electron_density_of_states_mass_mₑ": 0.36, "effective_density_of_conduction_states_at_300_K_per_cm3": 5.4e+18, "conduction_bottom_at": "Γ", "distance_to_the_next_conduction_band_eV": 0.43, "hole_mass_mₑ": 1.7, "hole_masses_by_direction_mₑ": {"in the ab plane": 1.1, "along c": "over 50"}, "hole_density_of_states_mass_mₑ": 6.2, "effective_density_of_valence_states_at_300_K_per_cm3": 3.8e+20, "valence_top_at": "Γ", "distance_to_the_next_valence_band_eV": 0.0}, "ground_state": {"method": "r²SCAN+rVV10", "program": "dft", "energy_above_hull_meV_per_atom": 0, "magnetic_order": "none"}, "notes_on_the_results": {"notes": ["Holes, whose edge lies at Γ: 1.15 mₑ in the ab plane and 160 along c, with a harmonic mean of 1.72. Their density-of-states mass, with all bands and valleys, is 6.15 mₑ. Two bands meet at the edge, to within 5 meV."]}, "run_times": {"this_property": ["r²SCAN+rVV10 single point with band energies, 2 runs (7 atoms, 32 k-points): 8 s (bands at 1 k-point) and 14 s (bands at 30 k-points) on 4 vCPUs (Intel Xeon).", "r²SCAN+rVV10 single point with band energies, 5 runs (7 atoms, 32 k-points): from 6 s (bands at 127 k-points) to 13 s (bands at 320 k-points) on 16 vCPUs, summing to 53 s.", "BoltzTraP2, band interpolation and Boltzmann transport (7 atoms, 5 bands, 546 irreducible k-points): 13 s on 4 vCPUs (AMD EPYC).", "Together these used 16 vCPU-minutes."]}}